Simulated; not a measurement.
{"formula": "SrCa3Mg3", "space_group": "Cmmm", "property": "plasma frequency and Fermi velocity", "method": {"name": "r²SCAN", "program": "The DFT code and BoltzTraP2 26.3.1", "known_error": "In our tests on 28 metals, its plasma frequencies missed the measured ones by 13% in the median and were mostly too high, most of all in the magnets Fe and FeSn, at 1.7 and 2.6 times the measured."}, "notes": ["BoltzTraP2 interpolated the bands from 3421 irreducible k-points. The sums over the Fermi surface are at 300 K, without spin–orbit coupling. The plasma frequency is Drude's, unscreened. All electrons are taken to have one mean free path λ, which isn't calculated. Correlations that make electrons heavier are left out."], "structure": {"cell": {"a": 10.756, "b": 11.875, "c": 7.917}, "sites": [["Sr", "4g", 0.2871, 0, 0], ["Ca", "4h", 0.2755, 0, 0.5], ["Ca", "4i", 0, 0.2194, 0], ["Ca", "4j", 0, 0.2395, 0.5], ["Mg", "4k", 0, 0, 0.2706], ["Mg", "8m", 0.25, 0.25, 0.2566]], "relaxed_in": "r²SCAN", "starting_structure": "a calculated one from the Alexandria database"}, "values": {"plasma_frequency_eV": 3.87, "rms_fermi_velocity_1e5_m_per_s": 5.21, "resistivity_times_mean_free_path_1e-16_ohm_m2": 18.1, "lowest_plasma_frequency_eV": 3.75, "highest_plasma_frequency_eV": 3.93, "resistivity_times_mean_free_path_along_best_axis_1e-16_ohm_m2": 16.7, "resistivity_times_mean_free_path_along_worst_axis_1e-16_ohm_m2": 19.4}, "ground_state": {"method": "r²SCAN", "program": "dft", "energy_above_hull_meV_per_atom": 96, "magnetic_order": "none"}, "notes_on_the_results": {"notes": ["The plasma frequency is 3.93 eV along a, 3.93 along c and 3.75 along b, with a root mean square of 3.87. On their own k-mesh, these sums have 0.76 states per eV and atom at the Fermi level.", "The resistivity times λ is 16.7 × 10⁻¹⁶ Ω m² along a, 18.5 along c and 19.4 along b, with a harmonic mean of 18.1."]}, "run_times": {"this_property": ["r²SCAN single point with band energies, 12 runs (14 atoms, 96 k-points): from 10 s (bands at 34 k-points) to 2.0 min (bands at 1,711 k-points) on 16 vCPUs, summing to 8.5 min.", "BoltzTraP2, band interpolation and Boltzmann transport, 5 runs (14 atoms, 10 bands): from 3 s (34 irreducible k-points) to 11 s (1,296 irreducible k-points) on 4 vCPUs (Intel Xeon), summing to 27 s.", "BoltzTraP2, band interpolation and Boltzmann transport (14 atoms, 10 bands, 3,421 irreducible k-points): 41 s on 32 vCPUs (Intel Xeon).", "Together these used 2.7 vCPU-hours."]}}